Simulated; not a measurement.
{"formula": "Nb2AuSn", "space_group": "I4/mmm", "property": "surface energy and work function", "of": {"face": "(1 0 1)", "termination": "half a plane of Sn, with Nb at 0.92 Å beneath it as cut"}, "method": {"name": "r²SCAN on a slab", "program": "dft", "known_error": "In our r²SCAN tests, work functions were 0.2 eV too low on average and up to 0.7 (37 faces of 16 crystals), and five elements' mean surface energies within 21% of measurement; compounds' are untested."}, "notes": ["The surface stress is rough: in our test on one face of a metal, it went from 0.8 to 1.9 N/m with the mesh and the thickness.", "The cut leaves half of one plane on each side, and a face that ends in a whole plane can have very different values.", "The cut breaks 20.2 Nb–Sn (3.01 Å), 10.1 Au–Sn (2.87 Å), 10.1 Nb–Au (3.01 Å) and 10.1 Nb–Nb (2.87 Å) bonds per nm², for the two new faces together.", "The slab is bare and stoichiometric. A learned potential (PET-OMat) chose its cut and starting positions, from which r²SCAN relaxed it. A reconstruction may have been missed, and no other thickness was tried.", "The values leave out spin–orbit coupling."], "structure": {"cell": {"a": 4.06, "c": 8.867}, "sites": [["Nb", "4d", 0, 0.5, 0.25], ["Au", "2a", 0, 0, 0], ["Sn", "2b", 0, 0, 0.5]], "relaxed_in": "r²SCAN", "starting_structure": "a calculated one from the Alexandria database", "slab": {"atoms": 32, "thickness_A": 14.8, "surface_cell": {"a": 5.28, "b": 7.8, "gamma": 106.1}}}, "values": {"surface_energy_J_per_m2": 1.95, "work_function_eV": 4.13, "tensile_surface_stress_averaged_over_directions_N_per_m": 1.9, "outer_atoms_move_out_from_slab_middle_A": {"Sn": -0.04}}, "ground_state": {"method": "r²SCAN", "program": "dft", "energy_above_hull_meV_per_atom": 0, "magnetic_order": "none"}, "notes_on_the_results": {"notes": ["Another cut of this face gives 1.99 J/m², as the mean of its two sides."]}, "run_times": {"this_property": ["The learned potential PET-OMat, first guess at the structure, which DFT may not use (4 atoms): 7 s on 4 vCPUs (Intel Xeon).", "The learned potential PET-OMat, screening and relaxations of candidate slabs, 3 runs (at most 112 atoms): from 24 s (1 face) to 1.8 min (13 faces) on 16 vCPUs (AMD EPYC), summing to 2.6 min.", "r²SCAN relaxation in a fixed cell, 5 runs (cell with vacuum): from 23 s (16 atoms, 81 k-points, 5 steps) to 2.5 min (32 atoms, 35 k-points, 7 steps) on 16 vCPUs (Intel Xeon), summing to 5.0 min.", "r²SCAN single point, 7 runs: from 27 s (8 atoms, 1,500 k-points) to 81 s (32 atoms, 100 k-points, cell with vacuum) on 16 vCPUs (Intel Xeon), summing to 6.0 min.", "r²SCAN single point, 3 runs (4 atoms): from 46 s (2,940 k-points) to 68 s (2,970 k-points) on 4 vCPUs (Intel Xeon), summing to 2.7 min.", "Together these used 3.8 vCPU-hours.", "These runs were for 5 cuts of its faces together."]}}